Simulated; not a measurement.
{"formula": "Nb2F5", "space_group": "Im-3m", "property": "Bader charges", "method": {"name": "r²SCAN, with Bader's analysis of the density", "program": "our DFT code", "known_error": "In our tests on over 100 crystals, our DFT code's and VASP's mean charges of an element differed by 0.01 e in the median, and by about 0.3 e at most, in perchlorates, where our DFT code's match a calculation with all the electrons."}, "notes": ["A Bader charge is not an oxidation state: in a salt it's usually smaller, and in an alloy it also counts how the atoms share the space.", "Our own script averages the atoms' charges, and gives any maximum of the density on a bond between two like atoms of a non-metal or metalloid to those atoms.", "The remaining notes are on the crystal's structure and ground state.", "r²SCAN can choose the wrong magnetic order, or give one to a crystal that really has none."], "caution": "The crystal's structure or ground state is in some doubt; see the notes after the results.", "values": {"mean_charges_e": {"Nb": 1.78, "F": -0.71}, "mean_basin_volumes_Å3": {"Nb": 12.1, "F": 13.5}}, "structure": {"cell": {"a": 8.202}, "sites": [["Nb", "12e", 0.2404, 0, 0], ["F", "6b", 0, 0.5, 0.5], ["F", "24h", 0, 0.2514, 0.2514]], "relaxed_in": "r²SCAN", "starting_structure": "a measured one from the Crystallography Open Database"}, "ground_state": {"method": "r²SCAN", "program": "our DFT code", "energy_above_hull_meV_per_atom": 0, "magnetic_order": "ferromagnetic", "kind_of_order_is_decided_in_this_method": false}, "notes_on_the_results": {"notes": ["The remaining notes are on the crystal's structure and ground state.", "In r²SCAN, a gap as narrow as this crystal's is often half the real one, or less."]}, "run_times": {"this_property": ["Our DFT code, r²SCAN single point with Bader charges (21 atoms, 6×6×6 k-mesh, spin-polarised): 16 s on 16 vCPUs (AMD EPYC)."]}}